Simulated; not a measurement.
{"formula": "PdSe", "space_group": "P4_2/mbc", "property": "point defect", "of": {"defect": "F on Se's site", "site": ["Se", "8g", 0.4036, 0.9036, 0.25]}, "method": {"name": "HSE06 supercell at one k-point, with the atoms held where r²SCAN left them after a search in PBEsol, and corrected for its size", "program": "VASP 6.6.1, with our DFT code for the band gap and the permittivities, and pydefect 0.10.1 for the correction", "known_error": "Twenty donors' levels were 0.13 eV from measured ones on average, but the eight deeper than 0.1 eV were 0.3 off and the worst 1.2."}, "notes": ["Only the nearest neighbours are listed, so longer bonds may be left out."], "caution": "Some of these results are doubtful; see the notes after them.", "structure": {"cell": {"a": 11.688, "c": 7.057}, "sites": [["Pd", "8g", 0.1128, 0.6128, 0.25], ["Pd", "8h", 0.0448, 0.1303, 0], ["Pd", "8h", 0.2314, 0.3578, 0], ["Se", "8g", 0.4036, 0.9036, 0.25], ["Se", "16i", 0.1103, 0.823, 0.2245]], "relaxed_in": "r²SCAN", "starting_structure": "a measured one from the Crystallography Open Database"}, "values": {"host_band_gap_eV": 0.92, "stable_charges": [1, 0], "further_charges_may_be_stable": true, "transition_levels": [{"charges": "+1/0", "above_valence_band_eV": null, "below_conduction_band_eV": null}]}, "ground_state": {"method": "r²SCAN", "program": "our DFT code", "energy_above_hull_meV_per_atom": 0, "magnetic_order": "none"}, "notes_on_the_results": {"notes": ["Charges from +1 to −1 were calculated, in a supercell of 96 atoms whose images lie 13.7 Å apart. There, at one mean-value k-point, away from Γ, VASP relaxed eleven defect structures with PBEsol, and then, with r²SCAN, the best at each charge that the defect held. A relaxation stops, often at its first step in the second functional, once it is predicted to gain under 4 meV more in the first or 8 meV in the second, and that gain is counted. One that runs out of steps may have up to 50 meV left. The size correction (after Kumagai and Oba) uses a static permittivity of 20 to 21 by axis, from our DFT code's perturbation theory with r²SCAN. That functional gives this crystal a direct gap of only 0.50 eV, so the permittivity is a rough one, from a coarse k-mesh that avoids the points of high symmetry. Of two sites it is on the one that is lowest at a charge of +1, by 0.24 eV in PBEsol. Its other charges were started only there, and on another site its levels may differ.", "VASP then ran HSE06 on two of the defect's structures and on the perfect cell, with the atoms held. Those are the states that were stable in r²SCAN or might become so, and the hybrid hasn't tested any other charge. The valence-band top is the perfect cell's highest level, moved by r²SCAN's step from its k-point to the true top, and the gap of 0.9 eV is HSE06's by our DFT code.", "A carrier is widely spread in the hybrid. In so small a cell its exchange with itself and the size correction then make its level too deep, so that isn't settled.", "As the Fermi level rises through the gap, the defect's charge goes from +1 to 0. (+1/0) isn't settled, and came out 0.76 eV above the valence-band top and 0.15 eV below the conduction-band bottom. No negative state was found to be stable in the gap.", "Counting from the valence-band top, the study from r²SCAN's energies, in the same gap, has (+1/0) shallow, about 0.011 eV from the conduction-band bottom by a hydrogen-like model.", "At a charge of +1, it has 4 Pd at 2.29 to 2.42 Å, where Se had 4 Pd at 2.43 to 2.45 Å. At a charge of 0, with one unpaired electron and 33% of the atoms' spin on two Pd, it has 4 Pd at 2.29 to 2.43 Å, where Se had 4 Pd at 2.43 to 2.45 Å.", "At a charge of 0 a carrier has a wide orbital, which in so small a cell gains up to 0.07 eV too much by exchange with itself, so it may be bound that much less.", "At a charge of −1 the extra electrons spread widely from each of the search's usual starting structures that settled in PBEsol, whose conduction band lies too low. So four distorted starting structures were relaxed again at a k-point where that band lies 0.17 eV higher. None gave a settled structure with those electrons localised in the gap. A DX centre isn't ruled out.", "Another form of this crystal is 1 meV per atom lower, so this one may be unstable to a distortion that this supercell can't hold.", "The remaining notes are on the crystal's structure and ground state.", "In r²SCAN, a gap as narrow as this crystal's is often half the real one, or less."]}, "run_times": {"this_property": ["Our DFT code, r²SCAN single point (48 atoms, 12 k-points): 3.4 min on 4 vCPUs (AMD EPYC 7R43).", "Our DFT code, HSE06 single point with band energies (48 atoms, 4 k-points, bands at 6 k-points): 9.0 min on 32 vCPUs (AMD EPYC).", "Our DFT code, HSE06 single point (48 atoms, 4 k-points): 3.1 min on 32 vCPUs (AMD EPYC).", "Our DFT code, r²SCAN single point with band energies (48 atoms, 36 k-points, bands at 4 k-points): 2.7 min on 4 vCPUs (Intel Xeon Platinum 8259CL).", "Our DFT code, r²SCAN DFPT permittivity and Born charges with their ground state (48 atoms, 8 k-points): 33 min on 16 vCPUs (AMD EPYC).", "Our DFT code, r²SCAN DFPT Γ-point phonons with their ground state (48 atoms, 8 k-points): 13 min on one H100 GPU.", "pydefect, finite-size charge corrections, 11 runs: 2 to 3 s each on 4 vCPUs (AMD EPYC), summing to 24 s.", "Its runs, timed or not, include those on the perfect crystal, and the semilocal search for the defect's structures."]}}